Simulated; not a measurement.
{"formula": "SrCaF5", "space_group": "P4/mmm", "property": "magnetocrystalline anisotropy and orbital moments", "method": {"name": "r²SCAN with spin–orbit coupling, by second variation with a local stand-in for r²SCAN's exchange–correlation kernel in the spins' response", "program": "dft", "known_error": "On 20 ferromagnetic metals in our tests, given their measured structures and orders, it had the measured easy direction for 15 and the anisotropy constant within a factor of two for 10, but another order can reverse its sign."}, "notes": ["These values belong to the calculated collinear order, which may well not be the real one, and another order would have others.", "The finest k-mesh has 4,000 points, with 62 empty bands and a smearing of 0.1 eV.", "An element's sites are numbered as they come in the structure.", "The remaining notes are on the crystal's structure and ground state.", "r²SCAN can give a metal moments that are too large, or that the real one lacks, and can choose the wrong order."], "caution": "The crystal's structure or ground state is in some doubt; see the notes after the results.", "structure": {"cell": {"a": 3.925, "c": 5.961}, "sites": [["Sr", "1a", 0, 0, 0], ["Ca", "1d", 0.5, 0.5, 0.5], ["F", "1c", 0.5, 0.5, 0], ["F", "4i", 0, 0.5, 0.2773]], "relaxed_in": "r²SCAN", "starting_structure": "a calculated one from the Alexandria database"}, "values": {"anisotropy_constant_MJ_per_m3": null}, "ground_state": {"method": "r²SCAN", "program": "dft", "energy_above_hull_meV_per_atom": 88, "magnetic_order": "ferromagnetic", "kind_of_order_is_decided_in_this_method": false}, "notes_on_the_results": {"notes": ["None of the figures below is given as a value, since it is an oxide or a halide that comes out as a metal, which is often false and then spoils the anisotropy.", "Spin–orbit coupling is added to the collinear state by second variation. In r²SCAN the spin moments within atomic spheres are F1 0.58, F2 0.11 μB. The net spin moment gives μ₀M = 0.13 T.", "The easy axis comes out as c. Spins at right angles to it, along a, cost 0.0211 meV per magnetic atom more, so K = 0.0368 MJ/m³, to within about 0.0146 from the k-points and their smearing.", "Orbital moments within atomic spheres, in second variation, with the spins along c and then along a, and positive where parallel to the atom's spin: F1 0.001 and 0.013; F2 0.004 and 0.003 μB.", "The remaining notes are on the crystal's structure and ground state.", "The magnetic order is undecided, since the lowest states are too close to rank with confidence.", "The crystal's carriers and moments are those of holes in its anions' p bands. A functional without exact exchange spreads such holes too far, and so can a hybrid on the same symmetric structure. A real crystal would probably trap them, on single anions or in bonds between two, and not be a magnetic metal."]}, "run_times": {"this_property": ["r²SCAN single point with force-theorem magnetic anisotropy (7 atoms, 500 k-points, spin-polarised): 37 s on 4 vCPUs (AMD EPYC).", "r²SCAN single point with force-theorem magnetic anisotropy (7 atoms, 500 k-points, 4,000-point k-mesh for the non-self-consistent bands, spin-polarised): 36 s on 16 vCPUs (AMD EPYC).", "pymatgen, Ewald sums of magnetic dipoles: 1 s on 4 vCPUs (AMD EPYC).", "Together these used 12 vCPU-minutes."]}}